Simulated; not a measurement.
{"formula": "Rb4AgI2Br", "space_group": "P2/m", "property": "spin–orbit splittings at the band edges", "method": {"name": "r²SCAN with spin–orbit coupling", "program": "dft", "known_error": "In our tests on 11 semiconductors with no atom heavier than tellurium, r²SCAN's split-off energies were typically 5% under the measured ones (in Carrier and Wei, arXiv:cond-mat/0403409), while its gaps are usually too narrow, and its spin splittings have had only one test against measurement (Sakano et al., arXiv:1205.3005)."}, "notes": ["The bands, and so the gap, were made self-consistent with spin–orbit coupling, with no atom moved.", "The crystal has an inversion, which with time reversal keeps every level twofold, so no band's spins are split.", "Coordinates of k are in the reciprocal axes of the conventional cell.", "The remaining notes are on the crystal's structure and ground state.", "r²SCAN+rVV10 puts Cu's and Ag's filled d levels too high, so such a compound's gap is typically 1 to 2 eV too narrow, and can close."], "structure": {"cell": {"a": 8.751, "b": 5.036, "c": 8.772, "beta": 109.28}, "sites": [["Rb", "2m", 0.2357, 0, 0.7403], ["Rb", "2n", 0.2398, 0.5, 0.2522], ["Ag", "1a", 0, 0, 0], ["I", "1e", 0.5, 0.5, 0], ["I", "1g", 0.5, 0, 0.5], ["Br", "1f", 0, 0.5, 0.5]], "relaxed_in": "r²SCAN+rVV10", "starting_structure": "a calculated one from the Alexandria database"}, "values": {"r²SCAN_gap_without_the_coupling_eV": 2.38, "r²SCAN_gap_with_the_coupling_eV": 2.37, "valence_top_at": "zone-boundary point k = (0, 0.5, 0)", "conduction_bottom_at": "zone-boundary point k = (0, 0.5, 0)", "valence_spin_splitting_meV": 0, "valence_spin_splitting_coefficient_α_eV_Å": 0, "conduction_spin_splitting_meV": 0, "conduction_spin_splitting_coefficient_α_eV_Å": 0}, "ground_state": {"method": "r²SCAN+rVV10", "program": "dft", "energy_above_hull_meV_per_atom": 83, "magnetic_order": "none"}, "notes_on_the_results": {"notes": ["Without the coupling, neither edge is a threefold level that lies clear of the other bands, so no split-off energy is given."]}, "run_times": {"this_property": ["r²SCAN single point, 2 runs (8 atoms): 11 s (32 k-points) and 25 s (120 k-points) on 4 vCPUs (Intel Xeon).", "r²SCAN single point with band energies, 2 runs (8 atoms, 32 k-points): 12 s (bands at 5 k-points) and 23 s (bands at 48 k-points) on 4 vCPUs (Intel Xeon).", "r²SCAN+SOC single point with band energies (8 atoms, 32 k-points, with a search for the band edges over many further k-points): 8 s on 16 vCPUs (AMD EPYC).", "Together these used 6.9 vCPU-minutes."]}}